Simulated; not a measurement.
{"formula": "HgCl", "space_group": "I4/mmm", "property": "the electronic and static permittivities, Born charges and optical vibrations at Γ", "method": {"name": "the dielectric response, starting from the crystal as relaxed in PBE0", "program": "our DFT code", "run_in": "PBE0", "as_run": ["Our DFT code calculated the response to a field and the vibrations at Γ by perturbation theory in PBE0, for the relaxed crystal."], "by_quantity": ["birefringence: PBE0, of the electrons alone, at long wavelengths; in size", "refractive index: PBE0, of the electrons alone, at long wavelengths"], "in_general": "Perturbation theory gives the electronic permittivity and, except in most magnets, the Born charges. Where it can't take the ground state's functional, another stands in. Harmonic vibrations give the ions' part. Against measurements, r²SCAN's electronic permittivity was typically 5% off (HSE06's 2%), at worst 31% high or 66% low, and the top frequency 3%. Across 120 crystals, r²SCAN's static permittivity was typically 4% off below 20, and 21% above. Our DFT code gives the electrons' response and force constants. A repeat uses VASP. Our own scripts take slopes where runs give only forces or Berry phases, impose symmetry and sum rules, find the modes, and apply Gonze and Lee's formulas."}, "notes": ["Our DFT code calculated the response to a field and the vibrations at Γ by perturbation theory in PBE0, for the relaxed crystal."], "values": {"electronic_permittivity": 3.93, "static_permittivity": 14.1, "refractive_index": 1.982, "birefringence": 0.559, "lowest_optical_vibration_at_Γ_in_cm⁻¹": 36, "highest_vibration_at_Γ_without_the_longitudinal_shift_in_cm⁻¹": 287, "highest_vibration_at_Γ_with_the_longitudinal_shift_in_cm⁻¹": 301}, "structure": {"cell": {"a": 4.701, "c": 11.026}, "sites": [["Hg", "4e", 0, 0, 0.1164], ["Cl", "4e", 0, 0, 0.3345]], "relaxed_in": "PBE0", "starting_structure": "a measured one from the Crystallography Open Database"}, "notes_on_the_results": {"notes": ["Electronic permittivity ε∞, with the ions held: 3.16 in the plane of a and b and 5.46 along c, with a mean of 3.93. Well below the gap and above the vibrations, the mean gives a refractive index of 1.982, and the birefringence is 0.559, with the higher index for a field along c.", "Born charges in e, as means over directions: Hg +1.49 (principal values +1.08, +1.08 and +2.31), Cl −1.49 (principal values −2.31, −1.08 and −1.08).", "Static permittivity, with the ions free and the cell held: 17.2 in the plane of a and b and 7.70 along c, with a mean of 14.1. Of the 10.1 that the ions add to the mean, 9.38 comes from the vibration at 47 cm⁻¹ (kinetic energy 85% Cl and 15% Hg). The polar vibrations' mean frequency, weighted by what each adds and taken over inverse squares, is 49 cm⁻¹.", "Optical vibrations at Γ, without the longitudinal shift, in cm⁻¹: 36 (×2), 47* (×2), 118 (×2), 159, 253*, 287. Those marked * are infrared-active. The lowest one's kinetic energy is 92% Hg, and the highest one's 73% Cl and 27% Hg. With the field that a long polar wave brings, the highest frequency in any direction is 301 cm⁻¹, and that vibration's kinetic energy is 85% Cl and 15% Hg."]}, "run_times": {"this_calculation": ["Our DFT code, PBE0 DFPT Γ-point phonons with their ground state (4 atoms, 75 k-points): 3.8 min on 16 vCPUs (Intel Xeon).", "Our DFT code, PBE0 single point (4 atoms, 3×3×3 k-mesh): 7 s on 16 vCPUs (AMD EPYC).", "Our DFT code, PBE0 DFPT permittivity and Born charges with their ground state, 2 runs (4 atoms): 27 s (3×3×3 k-mesh) and 74 s (75 k-points) on 16 vCPUs (AMD EPYC).", "Together these used 90 vCPU-minutes."]}}